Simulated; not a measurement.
{"formula": "BaLaCuO3", "space_group": "Cmcm", "property": "Seebeck coefficient against doping and temperature", "of": {"carriers": "electrons"}, "method": {"name": "Boltzmann equation at a constant relaxation time, on r²SCAN's bands with spin–orbit coupling", "program": "The DFT code and BoltzTraP2 26.3.1", "known_error": "In our only tests with gaps over 1 eV in r²SCAN, on three oxides and TiCoSb, whose gaps reach 2.2 eV, it fell short of all 14 measured coefficients, typically by a third. Our checks add no k-points between the lines that a note describes, so a value can occasionally be off by several times what they show, above all where many bands cross near an edge, as in a supercell."}, "notes": ["Each mass is that of one parabolic band with as many electrons and the same conductivity or Seebeck coefficient.", "While one sign of carrier conducts, the coefficient depends on how the relaxation time changes with energy, and not on its length. The second set of values has scattering in proportion to the density of states, which in doped crystals missed measurements by more, nearly always falling short, and sometimes had the wrong sign.", "The highest power factor is sought among the dopings of 10¹⁷ to 10²¹ per cm³ that give the coefficient the carriers' own sign, and leave the Fermi level within 0.5 eV of the gap.", "Doping only moves the Fermi level in the static crystal's bands, which is crude at 10²¹ per cm³. Phonon drag and polarons are left out, and whether the crystal can be so doped or so heated isn't calculated.", "The remaining notes are on the crystal's structure and ground state.", "r²SCAN binds monovalent Cu in oxides too weakly against divalent Cu and the metal, by about 0.1 eV for each Cu atom in our test against measurement. So it makes Cu₂O unstable against CuO and Cu, though the real one is stable.", "r²SCAN puts Cu's and Ag's filled d levels too high, so such a compound's gap is typically 0.8 to 1.5 eV too narrow, and can close."], "caution": "Some of these results are doubtful; see the notes after them.", "structure": {"cell": {"a": 3.969, "b": 13.533, "c": 8.491}, "sites": [["Ba", "4c", 0, 0.3051, 0.25], ["La", "4a", 0, 0, 0], ["Cu", "4c", 0, 0.6123, 0.25], ["O", "4c", 0, 0.9215, 0.25], ["O", "8f", 0, 0.3862, 0.5395]], "relaxed_in": "r²SCAN", "starting_structure": "a calculated one from the Alexandria database"}, "values": {"net_doping_per_cm3": [1e+18, 1e+19, 1e+20, 1e+21], "seebeck_coefficient_microvolt_per_K": {"300 K": [-625, -426, -228, -54], "600 K": [-684, -486, -287, -96], "900 K": [-718, -520, -321, -126]}, "seebeck_coefficient_with_scattering_by_density_of_states_microvolt_per_K": {"300 K": [-622, -423, -225, -51], "600 K": [-680, -481, -283, -91], "900 K": [-712, -513, -315, -118]}, "seebeck_coefficient_by_axis_microvolt_per_K": {"a": {"300 K": [-624, -425, -227, -52], "600 K": [-682, -483, -285, -93], "900 K": [-714, -516, -318, -121]}, "b": {"300 K": [-607, -408, -209, null], "600 K": [-652, -454, null, null], "900 K": [null, null, null, null]}, "c": {"300 K": [-627, -429, -231, -59], "600 K": [-690, -492, -294, -105], "900 K": [-728, -529, -331, -137]}}, "conductivity_over_relaxation_time_1e18_per_ohm_m_s": {"300 K": [0.017, 0.17, 1.7, 16], "600 K": [0.016, 0.16, 1.6, 16], "900 K": [0.016, 0.16, 1.6, 15]}, "conductivity_over_relaxation_time_by_axis_1e18_per_ohm_m_s": {"a": {"300 K": [0.037, 0.37, 3.7, 34], "600 K": [0.035, 0.35, 3.5, 33], "900 K": [0.034, 0.34, 3.3, 31]}, "b": {"300 K": [0.00034, 0.0034, 0.033, null], "600 K": [0.00027, 0.0027, null, null], "900 K": [null, null, null, null]}, "c": {"300 K": [0.014, 0.14, 1.4, 14], "600 K": [0.014, 0.14, 1.4, 14], "900 K": [0.014, 0.14, 1.4, 14]}}, "fermi_level_above_the_conduction_band_bottom_eV": {"300 K": [-0.14, -0.08, -0.01, 0.13], "600 K": [-0.31, -0.19, -0.06, 0.12], "900 K": [-0.5, -0.32, -0.13, 0.11]}, "conductivity_mass_in_electron_masses": {"300 K": [1.6, 1.6, 1.7, 1.8], "600 K": [1.7, 1.7, 1.7, 1.8], "900 K": [1.8, 1.8, 1.8, 1.9]}, "seebeck_mass_in_electron_masses": {"300 K": [2.8, 2.8, 2.6, 1.8], "600 K": [2.2, 2.2, 2.1, 1.7], "900 K": [1.9, 1.9, 1.9, 1.6]}, "highest_power_factor_over_relaxation_time_1e10_W_per_m_K2_s": {"300 K": 9.7, "600 K": 18, "900 K": 26}, "doping_at_that_power_factor_per_cm3": {"300 K": 2e+20, "600 K": 4e+20, "900 K": 6e+20}, "seebeck_coefficient_at_that_power_factor_microvolt_per_K": {"300 K": -167, "600 K": -170, "900 K": -174}, "gap_of_these_bands_eV": 2.6}, "ground_state": {"method": "r²SCAN", "program": "dft", "energy_above_hull_meV_per_atom": 41, "magnetic_order": "none"}, "notes_on_the_results": {"notes": ["The bands have a gap of 2.60 eV, against a gap of 2.62 eV without spin–orbit coupling. r²SCAN puts empty f bands too low and filled ones too high, so these results would be unreliable if the narrow f bands of La lay near a band edge, which this calculation doesn't tell.", "Within 0.3 eV of their bottom, the conduction bands have minima at the zone-boundary point k = (0.5, 0.5, 0) (one valley). Here k is in the reciprocal axes of the conventional cell. Valleys with a barrier of under 15 meV between them count as one. Where two bands cross, the interpolation can make the crossing look like a valley.", "The sums count the calculated bands' states within 1.2 eV of the band edges, with BoltzTraP2's limit on the Fermi function's argument (fd._FD_XMAX) set to 60. For the second set, our script finds the mean squared velocity at each energy in bins of 0.005 meV, on up to eight randomly shifted k-meshes.", "BoltzTraP2 interpolated the bands from 631 k-points that symmetry leaves distinct, and misses further points near the edges by about 1 meV. The crystal's lattice planes lie up to 8.5 Å apart, so each k-point near a band edge was put on a line of 16 across the zone, at right angles to those planes. As a check, the sums were repeated with lines of half as many, and with a Fourier series that is smoother from one line to the next, each time with other random shifts. That changes the given tables of Seebeck coefficients and conductivities by 5% or less, with a coefficient's size taken as at least 86 μV/K and at most 500. Any that it changes by over 5%, or doesn't give, is null, as is an axis's coefficient wherever its conductivity is. So is any mass or power factor that rests on one, or itself changes by over 10%, or whose best doping isn't settled.", "The values without an axis are for grains of all orientations side by side. It can conduct under 5% as well along b as it does at best, so the coefficient there is of little use."]}, "run_times": {"this_property": ["r²SCAN+SOC single point with band energies, 3 runs (12 atoms, 48 k-points): from 21 s (bands at 45 k-points) to 4.1 min (bands at 186 k-points) on 16 vCPUs (Intel Xeon), summing to 4.8 min.", "r²SCAN+SOC single point with band energies, 2 runs (12 atoms, 48 k-points, bands at 214 k-points): 77 s to 2.0 min each on 16 vCPUs (Intel Xeon).", "BoltzTraP2, band interpolation and Boltzmann transport, 3 runs (12 atoms, 9 bands): from 13 s (368 irreducible k-points) to 15 s (631 irreducible k-points) on 4 vCPUs (AMD EPYC), summing to 42 s.", "BoltzTraP2, band interpolation and search for valleys (12 atoms, 9 bands, 209 irreducible k-points): 4 s on 4 vCPUs (AMD EPYC).", "Together these used 2.2 vCPU-hours."]}}